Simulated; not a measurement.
{"formula": "CoTaSe2", "space_group": "P2_1/c", "property": "band gap", "method": {"name": "HSE06, without phonons or spin–orbit coupling", "program": "dft", "known_error": "In our tests on 44 magnetic insulators of 3d metals, HSE06 missed the measured gap, mostly an edge of absorption, by 0.7 eV on average, and was usually too wide."}, "notes": ["HSE06's band edges were sought on its k-mesh, at points where the ground state's bands lie at or near their edges, and where its own levels pointed to a narrower gap. So a place that symmetry doesn't fix is usually taken from those bands, and is only rough.", "HSE06 can open a false gap in a magnetic chalcogenide, pnictide or intermetallic compound of V, Cr, Fe, Co or Ni that is really a metal, or make a real gap far too wide: in one of our tests three times the measured one.", "HSE06 with spin–orbit coupling isn't set up here for magnets.", "Spin–orbit coupling, which is left out, may change this gap.", "Coordinates of k are in the reciprocal axes of the conventional cell.", "The remaining notes are on the crystal's structure and ground state.", "r²SCAN+rVV10 can give a metal moments that are too large, or that the real one lacks, and can choose the wrong order.", "r²SCAN puts the magnetic metals Cr, Fe and Co too low in energy beside many of their compounds, so this crystal's energy above the hull may be too high."], "caution": "The crystal's structure or ground state is in some doubt; see the notes after the results.", "values": {"band_gap_eV": 0.2, "gap_type": "indirect", "valence_top_at": "zone-boundary point k = (0.5, 0, −0.5)", "conduction_bottom_at": "near k = (0, 0.21, 0.17)", "least_direct_gap_eV": 0.25, "least_direct_gap_at": "near k = (0.01, 0.21, 0.17)", "band_gap_with_spin_orbit_eV": null}, "structure": {"cell": {"a": 7.607, "b": 6.063, "c": 7.632, "beta": 117.92}, "sites": [["Co", "4e", 0.1175, 0.151, 0.0593], ["Ta", "4e", 0.026, 0.5263, 0.8204], ["Se", "4e", 0.2207, 0.7526, 0.1472], ["Se", "4e", 0.3145, 0.2516, 0.4046]], "relaxed_in": "r²SCAN+rVV10", "starting_structure": "a calculated one from the Alexandria database"}, "ground_state": {"method": "r²SCAN+rVV10", "program": "dft", "energy_above_hull_meV_per_atom": 137, "band_gap_eV": 0.0, "band_gap_with_spin_orbit_eV": 0.0, "magnetic_order": "antiferromagnetic"}, "notes_on_the_results": {"notes": ["The remaining notes are on the crystal's structure and ground state.", "The ground state's bands, in r²SCAN+rVV10, touch or overlap only slightly, and that functional can close a real gap."]}, "run_times": {"this_property": ["HSE06 single point with band energies, 4 runs (16 atoms, 60 k-points, spin-polarised): from 4.6 min to 7.7 min (both of those: bands at 21 k-points) on 16 vCPUs (Intel Xeon), summing to 22 min.", "HSE06 single point with band energies (16 atoms, 60 k-points, bands at 10 k-points, spin-polarised): 3.8 min on 32 vCPUs (Intel Xeon).", "PBEsol+U single point, 2 runs (16 atoms, 8 k-points, spin-polarised): 14 to 22 s each on 4 vCPUs (Intel Xeon).", "PBEsol+U search for the lowest filling of the orbitals (16 atoms, 8 k-points, spin-polarised, light settings): 8.4 min on 4 vCPUs (Intel Xeon).", "Together these used 8.5 vCPU-hours."]}}